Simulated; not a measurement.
{"formula": "Mg2MnO2(BO3)", "space_group": "Pbam", "property": "dielectric response", "method": {"name": "r²SCAN+U (U = 1.7 eV on Mn) finite displacements for the vibrations and the Born charges, by forces and Berry phases, and HSE06 perturbation theory for the electronic permittivity, at 0 K, in its magnetic order", "program": "dft", "known_error": "In our tests of this method on magnetic insulators in which HSE06 gave a value, most of them with a U, the electronic permittivity was typically 5% from the measured one (12 crystals, whose mean errors reached 10%), and the static one typically 7% (15, many measured at room temperature, whose mean errors reached 21%)."}, "notes": ["Perturbation theory here doesn't take r²SCAN with spin, so the electronic permittivity is HSE06's, on the same structure.", "The indices and the reflectance, at normal incidence, hold well below the gap and above the vibrations, and the polarisability is by Clausius and Mossotti's relation. A single permittivity is a mean over directions, and the single index and the reflectance follow from the mean electronic permittivity. The principal indices are listed lowest first, and the birefringence is their spread.", "Tensors have x along a and y in the plane of a and b, and a Born tensor is that of the atom at its site's listed position, with a row for each direction of the field. An element's sites are numbered in the structure's order.", "The listed frequencies are harmonic, at Γ and transverse, with each degenerate set given once. Stability away from Γ wasn't calculated.", "The remaining notes are on the crystal's structure and ground state.", "In our tests on oxides, the gap in r²SCAN with a U missed measured ones by 0.5 eV on average, and was about as often too wide as too narrow.", "r²SCAN+U can choose the wrong magnetic order, or give one to a crystal that really has none."], "caution": "Some of these results are doubtful; see the notes after them.", "structure": {"cell": {"a": 9.148, "b": 12.634, "c": 2.953}, "sites": [["Mg", "2a", 0, 0, 0], ["Mg", "2d", 0, 0.5, 0.5], ["Mg", "4g", 0.006, 0.2798, 0], ["Mn", "4h", 0.2424, 0.115, 0.5], ["B", "4h", 0.2198, 0.8598, 0.5], ["O", "4g", 0.1136, 0.1422, 0], ["O", "4g", 0.1184, 0.5787, 0], ["O", "4h", 0.1286, 0.3579, 0.5], ["O", "4h", 0.1411, 0.7662, 0.5], ["O", "4h", 0.1442, 0.954, 0.5]], "relaxed_in": "r²SCAN+U (U = 1.7 eV on Mn)", "starting_structure": "a guess, made by putting other elements into another crystal's structure, and relaxing or resizing it with learned potentials"}, "values": {"static_permittivity": 8.89, "electronic_permittivity": 3.45, "ionic_permittivity": 5.44, "refractive_index": 1.86, "principal_refractive_indices": [1.781, 1.815, 1.973], "birefringence": 0.192, "reflectance_below_the_gap": 0.09, "electronic_polarisability_Å3_per_formula_unit": 9.16, "static_permittivity_tensor": [[8.03, 0, 0], [0, 8.41, 0], [0, 0, 10.2]], "electronic_permittivity_tensor": [[3.3, 0, 0], [0, 3.17, 0], [0, 0, 3.89]], "born_charges_e": [{"site": "Mg1", "mean": 2.1, "tensor": [[2.46, 0.43, 0], [-0.07, 1.85, 0], [0, 0, 1.98]]}, {"site": "Mg2", "mean": 2.31, "tensor": [[2.54, 0.31, 0], [0.23, 2.27, 0], [0, 0, 2.12]]}, {"site": "Mg3", "mean": 2.13, "tensor": [[2.42, -0.29, 0], [0.05, 2.01, 0], [0, 0, 1.96]]}, {"site": "Mn", "mean": 3.05, "tensor": [[1.99, 0.22, 0], [0.37, 2.55, 0], [0, 0, 4.6]]}, {"site": "B", "mean": 2.13, "tensor": [[2.58, 0.05, 0], [-0.12, 2.95, 0], [0, 0, 0.86]]}, {"site": "O1", "mean": -1.96, "tensor": [[-1.55, 0.06, 0], [0.03, -1.41, 0], [0, 0, -2.94]]}, {"site": "O2", "mean": -2.0, "tensor": [[-1.9, -0.23, 0], [-0.23, -1.5, 0], [0, 0, -2.61]]}, {"site": "O3", "mean": -1.82, "tensor": [[-2.56, 0.01, 0], [-0.1, -1.57, 0], [0, 0, -1.33]]}, {"site": "O4", "mean": -1.87, "tensor": [[-1.79, -0.31, 0], [-0.28, -2.52, 0], [0, 0, -1.3]]}, {"site": "O5", "mean": -1.85, "tensor": [[-1.7, 0.18, 0], [0.39, -2.57, 0], [0, 0, -1.29]]}], "infrared_active_frequencies_cm-1": [129, 139, 158, 164, 189, 201, 205, 227, 231, 259, 281, 284, 309, 316, 332, 341, 346, 347, 368, 369, 376, 380, 385, 407, 408, 432, 433, 452, 455, 481, 481, 532, 569, 577, 627, 630, 640, 659, 662, 687, 709, 955, 957, 1250, 1262, 1300, 1333], "permittivity_that_each_adds": [0.0, 0.01, 0.01, 0.05, 0.11, 0.0, 0.06, 0.01, 0.03, 0.04, 0.0, 0.0, 0.25, 0.21, 0.09, 0.37, 0.06, 0.58, 0.15, 0.0, 0.23, 0.08, 0.12, 0.05, 0.59, 0.12, 0.28, 0.04, 0.07, 1.06, 0.21, 0.03, 0.03, 0.08, 0.01, 0.01, 0.0, 0.01, 0.01, 0.0, 0.1, 0.0, 0.0, 0.11, 0.16, 0.01, 0.02], "other_optical_frequencies_cm-1": [74, 86, 99, 136, 142, 151, 170, 170, 185, 188, 220, 233, 237, 239, 250, 261, 275, 276, 282, 289, 298, 302, 317, 322, 328, 334, 347, 358, 362, 363, 373, 377, 384, 386, 389, 421, 470, 472, 480, 483, 536, 587, 606, 614, 626, 644, 646, 663, 665, 708, 708, 709, 952, 953, 1247, 1312, 1317, 1350], "highest_polar_longitudinal_frequency_cm-1": 1371}, "measured": ["Measured: refractive index 1.86 (fredrikssonite, at 589 nm, middle principal value)."], "ground_state": {"method": "r²SCAN+U", "program": "dft", "energy_above_hull_meV_per_atom": 0, "magnetic_order": "antiferromagnetic"}, "notes_on_the_results": {"notes": ["Of the 5.44 that the ions add to the mean permittivity, 1.06 comes from the vibration at 481 cm⁻¹ (kinetic energy 78% O and 18% Mn), 0.59 from that at 408 cm⁻¹ (65% Mg and 33% O) and 0.58 from that at 347 cm⁻¹ (48% Mg and 42% O). The lowest vibration that adds 0.1 or more is at 189 cm⁻¹ (38% Mn, 35% O and 23% Mg), and adds 0.11. The polar vibrations' mean frequency, weighted by what each adds and taken over inverse squares, is 382 cm⁻¹. That leaves out those under 189 cm⁻¹, which together add only 0.07.", "The lowest optical vibration's kinetic energy is 48% O, 39% Mg and 13% Mn, and the highest one's 71% B and 28% O.", "Where the gap without exact exchange is narrow or closed, as it is here, HSE06's electronic permittivity can be far off.", "The structure's symmetry forbids piezoelectricity.", "For comparison, the crystal was relaxed again and calculated wholly in PBEsol, with a U of 3.9 eV on Mn. Its volume there is 0.5% larger. Its gap on the k-mesh is then 1.24 eV. That gives a mean electronic permittivity of 3.99 and a static one of 9.50, with the lowest vibration at 73 cm⁻¹. That relaxation, and any run in PBEsol with phonons or Berry phases, count in this record's times, but not in its values."]}, "run_times": {"this_property": ["r²SCAN+U finite-difference Γ-point phonons with their ground state (72 atoms, 36 k-points, spin-polarised): 2.1 h on 16 vCPUs (Intel Xeon).", "r²SCAN+U single point with Berry-phase polarisation, 37 runs (72 atoms, 84 k-points, spin-polarised): 78 s to 9.6 min each on 16 vCPUs, summing to 2.8 h.", "HSE06 single point (72 atoms, 12 k-points, spin-polarised): 22 min on 16 vCPUs (Intel Xeon).", "HSE06 DFPT permittivity and Born charges with their ground state (72 atoms, 12 k-points, further k-points of its own for the field's response, spin-polarised): 22 min on 32 vCPUs (Intel Xeon).", "PBEsol+U single point, 3 runs (72 atoms, spin-polarised): from 25 s (16 k-points) to 34 s (60 k-points) on 16 vCPUs (Intel Xeon), summing to 88 s.", "PBEsol+U search for the lowest filling of the orbitals (72 atoms, 4 k-points, spin-polarised, light settings): 56 s on 4 vCPUs (Intel Xeon).", "PBEsol+U relaxation (72 atoms, 16 k-points, spin-polarised, 6 steps): 27 s on 16 vCPUs (AMD EPYC).", "PBEsol+U single point with band energies, 2 runs (72 atoms, 60 k-points, spin-polarised): 21 s (bands at 4 k-points) and 2.2 min (bands at 56 k-points) on 16 vCPUs.", "PBEsol+U DFPT Γ-point phonons, permittivity and Born charges with their ground state (72 atoms, 36 k-points, further k-points of its own for the field's response, spin-polarised): 37 min on 16 vCPUs (Intel Xeon).", "Together these used 108 vCPU-hours."]}}